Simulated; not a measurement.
{"formula": "RbCuCrF6", "space_group": "C2", "property": "Bader charges", "method": {"name": "r²SCAN+U (U = 3 eV on Cu and 1 eV on Cr), with Bader's analysis of the density", "program": "our DFT code", "known_error": "In our tests on over 100 crystals, our DFT code's and VASP's mean charges of an element differed by 0.01 e in the median, and by about 0.3 e at most, in perchlorates, where our DFT code's match a calculation with all the electrons."}, "notes": ["A Bader charge is not an oxidation state: in a salt it's usually smaller, and in an alloy it also counts how the atoms share the space.", "Our own script averages the atoms' charges, and gives any maximum of the density on a bond between two like atoms of a non-metal or metalloid to those atoms.", "The remaining notes are on the crystal's structure and ground state.", "The crystal's structure is within 0.1 Å of space group Imm2.", "In our tests on five chlorides and bromides, the gap in r²SCAN with a U was up to 1.5 eV too narrow. We have tested no fluoride, whose gap may be several eV too narrow.", "r²SCAN+U can choose the wrong magnetic order, or give one to a crystal that really has none."], "caution": "The crystal's structure or ground state is in some doubt; see the notes after the results.", "structure": {"cell": {"a": 10.084, "b": 10.533, "c": 6.972, "beta": 133.32}, "sites": [["Rb", "2a", 0, 0, 0], ["Rb", "2b", 0, 0.2652, 0.5], ["Cu", "4c", 0.0001, 0.6641, 0.2524], ["Cr", "4c", 0.2494, 0.9177, 0.749], ["F", "2a", 0, 0.3649, 0], ["F", "2a", 0, 0.728, 0], ["F", "2b", 0, 0.595, 0.5], ["F", "2b", 0, 0.9742, 0.5], ["F", "4c", 0.2034, 0.7955, 0.8981], ["F", "4c", 0.2068, 0.7994, 0.5067], ["F", "4c", 0.2122, 0.5429, 0.405], ["F", "4c", 0.2147, 0.5393, 0.018]], "relaxed_in": "r²SCAN+U (U = 3 eV on Cu and 1 eV on Cr)", "starting_structure": "a calculated one from the Materials Project"}, "values": {"mean_charges_e": {"Rb": 0.94, "Cu": 1.48, "Cr": 2.07, "F": -0.75}, "mean_basin_volumes_Å3": {"Rb": 29.4, "Cu": 8.7, "Cr": 7.4, "F": 14.6}}, "ground_state": {"method": "r²SCAN+U", "program": "our DFT code", "energy_above_hull_meV_per_atom": 16, "magnetic_order": "antiferromagnetic"}, "notes_on_the_results": {"notes": ["The remaining notes are on the crystal's structure and ground state.", "The crystal's relaxation began in space group Imma with 18 atoms in the primitive cell, and didn't keep that symmetry.", "The crystal lies 16 meV per atom above another structure of this formula, one built by analogy with a form of KCuCrF₆, in space group Pnma."]}, "run_times": {"this_property": ["Our DFT code, r²SCAN+U single point with Bader charges (36 atoms, 96 k-points, spin-polarised): 2.5 min on 16 vCPUs (AMD EPYC)."]}}